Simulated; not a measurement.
{"formula": "CaZr(BO3)2", "space_group": "R-3", "property": "elastic stiffness", "method": {"name": "r²SCAN, from the stresses under strains of about 1% with the atoms relaxed, at 0 K", "program": "dft", "known_error": "In our tests of r²SCAN on semiconductors and insulators without moments, the bulk modulus was typically 6% from the measured one (167 crystals), and the shear modulus 4%, mostly too high (57)."}, "notes": ["The constants are the independent ones, in Voigt's notation, with x along a and y in the plane of a and b.", "The first three moduli are a polycrystal's, as Hill's means of Reuss's and Voigt's bounds, and they give the sound speeds and the Debye temperature. The hydrostatic bulk modulus is a single crystal's, in the limit of zero pressure. The minimum conductivity is Cahill's estimate of what vibrations alone would carry in the same solid fully disordered, at high temperature, and isn't the crystal's.", "An elastically stable crystal can still have unstable vibrations.", "The remaining notes are on the crystal's structure and ground state.", "The gap in r²SCAN is typically 20 to 30% too narrow, by our tests."], "structure": {"cell": {"a": 4.938, "c": 16.123}, "sites": [["Ca", "3a", 0, 0, 0], ["Zr", "3b", 0, 0, 0.5], ["B", "6c", 0, 0, 0.2436], ["O", "18f", 0.0331, 0.2937, 0.2441]], "relaxed_in": "r²SCAN", "starting_structure": "a calculated one, made by putting other elements into a structure from the Materials Project or the Crystallography Open Database and relaxing it with the learned potential PET-OMat"}, "values": {"bulk_modulus_GPa": 123, "shear_modulus_GPa": 58.7, "young_modulus_GPa": 152, "poisson_ratio": 0.29, "elastically_stable": true, "elastic_constants_GPa": {"C11": 261, "C12": 86.7, "C13": 81.1, "C33": 138, "C44": 48.9, "C14": 20.5, "C15": -8.8}, "density_g_per_cm3": 3.64, "hydrostatic_bulk_modulus_GPa": 116, "bulk_modulus_bounds_GPa": [116, 129], "shear_modulus_bounds_GPa": [53.0, 64.5], "universal_anisotropy_index": 1.2, "bulk_over_shear_modulus": 2.09, "young_moduli_along_x_y_z_GPa": [192, 192, 100], "linear_compressibilities_along_x_y_z_per_TPa": [1.64, 1.64, 5.31], "longitudinal_sound_speed_km_per_s": 7.43, "transverse_sound_speed_km_per_s": 4.02, "mean_sound_speed_km_per_s": 4.48, "debye_temperature_K": 594, "minimum_lattice_thermal_conductivity_W_per_m_K": 1.7}, "ground_state": {"method": "r²SCAN", "program": "dft", "energy_above_hull_meV_per_atom": 9, "magnetic_order": "none"}, "run_times": {"this_property": ["r²SCAN relaxation in a fixed cell for the elastic constants, 5 runs (10 atoms, 196 k-points): from 6 s (1 step) to 14 s (4 steps) on 16 vCPUs (AMD EPYC), summing to 53 s."]}}